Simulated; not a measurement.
{"what": "Modifying a surface, as before an etch: added F, on bare NiAl(110)", "coverage": "8 F atoms in the cell, which is 8.7 per nm², or 1 for each (1×1) cell of the unreconstructed face", "series": "The coverage changes, through 1, 4, 8, 12, 16 and 24 in the cell.", "method": "Plane-wave PAW DFT in our DFT code, with a smooth cutoff centred on 570 eV, a Γ-centred 3×3 mesh, a dipole correction, and Gaussian smearing of 0.2 eV, extrapolated to zero. Slabs and gases were relaxed in r²SCAN+rVV10. RPBE and rev-vdW-DF2 are single points on the r²SCAN+rVV10 structures and lattice, and of those only rev-vdW-DF2 has dispersion. The cell keeps the untreated lattice, so a modified layer can be strained. Energies have no zero-point, thermal or spin–orbit terms, and none is a barrier. Each slab's energy had a search for lower electronic states, spin-polarised ones included. Each gas is the lowest of a few shapes, in each functional's own lowest spin, which needn't be the measured ground state.", "starting_surface": "Al₃₂Ni₃₂, over 92.4 Å². The slab was cut from the bulk crystal, with 4 atomic layers. The lowest 2 are held at the bulk's places.", "search": "Basin hopping with short anneals, on the learned potentials PET-MAD-XS and PET-MAD-S (1.6), which have no spin, tried 12,070 structures, with the added atoms on the surface, in its bonds and beneath it. From the lowest, 200 more were tried on another learned potential. The lowest structures at a lower coverage (repeated at other sites) and with other added elements were also tried here, first on a learned potential. The surface's own atoms could move, but none was added or lost. A structure didn't count if a molecule had come off, if two like added atoms had bonded, if one lay among the held atoms, or if it stood over 6 Å above the starting top. DFT calculated 20 of them and relaxed 4, with PET-MAD-S choosing the optimiser's steps. DFT ranked them without spin, apart from the few that had a search for lower states, and then tried 18 of the others again with spin. The lowest in this cell needn't be the real surface's form, nor one that it can reach.", "known_errors": "This kind's check against measurements passed for structures, and missed for energies and levels. In r²SCAN+rVV10, 25 bond lengths of adatoms on metals, Si and Ge were off by a mean 1.3% (0.03 Å), and the commonest site was right in all 30 layers, though for I on Ni(100) the lowest structure was a rebuilt one, and not the measured overlayer. It overbound H, O, Cl and I on metals by a mean 12% of the bond to the free atom (0.41 eV in 14 cases, against a mark of 8%), and by 28% in the four with a halogen. On those 14, rev-vdW-DF2 erred by 12% and RPBE by 5%. They take the lowest calculated coverage, which can be below the measured one. In r²SCAN+rVV10, eight changes of a work function, ionisation energy or electron affinity were off by a mean 38% (0.51 eV, against a mark of 25%), and 11 of 12 measured signs were right. The largest error was 87% (2.6 eV), for O on diamond, where the search found a rebuilt layer that the real surface needn't have. Against nine measured enthalpies of reactions among main-group gases, the bare electronic energies were off by a mean 2% (0.16 eV) in r²SCAN+rVV10, 8% in RPBE, 5% in rev-vdW-DF2 and 2% in HSE06. Against four of tungsten's fluorides, which also lack spin–orbit coupling, r²SCAN+rVV10 overbound by a mean 7% (0.9 eV). Removal energies haven't been checked against measurements, and aren't etch rates. They can jump by several eV between coverages, with how well the hole heals. Of about 1,600 whose remaining atoms another calculation also reached, a fifth were over 10% lower with the rest in its lowest known form. RPBE's removal energies can be far below the others'. In one test each on Si, TiN and HfO₂, relaxing the slabs in RPBE at its own volume raised them by 1, 5 and 19% (up to 0.65 eV), which closed under a fifth of that difference. A second search, twice as hard and from another seed, ended over 0.05 eV a cell above or below the first in 3 of 78 plain overlayers, and in 33 of 76 rebuilt layers. Those 33 differed by a median 3% of the mean reaction energy (0.04 eV), and four by over 10%. On the same structures and one k-point, VASP differed from our DFT code by a mean 0.7% in both 173 reaction energies (0.01 eV) and 100 removal energies (0.03 eV). Lower structures can still have been missed. A rebuilt layer's shift of levels depends on the structure that its search ended in, which all the methods share. In 76 such layers a second search moved it by a mean 22% (0.24 eV) in r²SCAN+rVV10, and by up to 2 eV, with a change of sign. It moved 78 plain overlayers' shifts by a mean 4%, and seven of those by 0.05 to 0.5 eV.", "lowest_structure_in_r²SCAN+rVV10": "Back bonds broken in the cell: 33. Added atoms that lie beneath a neighbour: 0. Atoms other than H, N, O, S and halogens that lie over 1.2 Å from the starting places that they best match: 4 Al (up to 4.9 Å; 4 lifted by over 1.5 Å, and at most 3.8) and 4 Ni (up to 2.8 Å). With so many moved, another matching of the atoms could give far fewer broken and new bonds. New bonds among the surface's own atoms: 15 Ni–Ni and 8 Al–Ni.", "reaction_energies_eV (negative is downhill)": [{"reaction": "1/2 F₂(g) → F(surface)", "mean_from_the_starting_surface": {"r²SCAN+rVV10": -4.36, "RPBE": -3.81, "rev-vdW-DF2": -4.18}, "methods_on_its_sign": "they agree", "mean_from_4_to_8_in_the_cell": {"r²SCAN+rVV10": -4.58, "RPBE": -4.03, "rev-vdW-DF2": -4.42}}, {"reaction": "F(g) → F(surface)", "mean_from_the_starting_surface": {"r²SCAN+rVV10": -5.22, "RPBE": -4.79, "rev-vdW-DF2": -5.36}, "methods_on_its_sign": "they agree"}, {"reaction": "HF(g) → F(surface) + 1/2 H₂(g)", "mean_from_the_starting_surface": {"r²SCAN+rVV10": -1.55, "RPBE": -1.11, "rev-vdW-DF2": -1.47}, "methods_on_its_sign": "they agree"}], "taking_off_an_atom": {"about": "The energy to take one atom of the surface into the gas, alone or with ligands from within 5 Å. PET-MAD-S ranked up to 12 unlike atoms that have enough within that reach, mostly with only their own and the nearest others, and DFT relaxed what the easiest of those left behind. That had no further search, so each value is an upper bound on its reaction's energy in this cell. A lone atom was taken from a modified site. Bonds and moves are net changes, since a like atom can drop into the hole. Only these products were tried.", "from_this_surface": [{"leaves_as": "NiF₂(g)", "its_unpaired_electrons_in_r²SCAN+rVV10": 2, "energy_eV": {"r²SCAN+rVV10": 7.85, "RPBE": 6.48, "rev-vdW-DF2": 7.72}, "methods_on_the_sign": "they agree", "bonds_cut": {"Ni–Ni": 3, "Al–Ni": 5, "Al–F": 4}, "net_bonds_gained_by_the_rest": {"Al–Al": 3}, "its_ligands": "It had none of its 2 ligands, and took 2 from other atoms.", "atoms_tried": 6, "largest_move_of_the_rest_Å": 1.45}, {"leaves_as": "AlF₃(g)", "its_unpaired_electrons_in_r²SCAN+rVV10": 0, "energy_eV": {"r²SCAN+rVV10": 4.21, "RPBE": 2.77, "rev-vdW-DF2": 3.63}, "methods_on_the_sign": "they agree", "bonds_cut": {"Al–Ni": 2, "Al–F": 3}, "net_bonds_gained_by_the_rest": {"Al–Ni": 1}, "its_ligands": "It had 3 of its 3 ligands already.", "atoms_tried": 10, "largest_move_of_the_rest_Å": 0.5}], "from_the_starting_surface": [{"leaves_as": "Ni(g)", "its_unpaired_electrons_in_r²SCAN+rVV10": 2, "energy_eV": {"r²SCAN+rVV10": 5.87, "RPBE": 5.21, "rev-vdW-DF2": 5.91}, "methods_on_the_sign": "they agree", "bonds_cut": {"Al–Ni": 6}, "atoms_tried": 1, "largest_move_of_the_rest_Å": 0.11}]}, "the_modified_layer": {"about": "All in r²SCAN+rVV10, as means over each group. For the surface's own atoms, two numbers are the values before and after the modification. Bonds are judged by distance. A back bond joins two of the starting surface's atoms, other than H and terminal groups, and counts as broken once it's 25% longer or another atom has gone into it. ICOHP (more negative for a stronger covalent bond, and not a bond energy) and the bond order ICOBI come from our DFT code's own, still provisional projection, and compare only between bonds of the same elements. Bader's charges are left out where their basins are in doubt. Löwdin's depend on the projection, and show only trends.", "added_atoms": [{"atoms": "7 F, bonded to 2 Al", "height_over_those_Å": 1.04, "Bader_charge_e": -0.95, "Löwdin_charge_e": -0.47, "F–Al": {"length_Å": 1.838, "range_Å": [1.78, 1.94], "ICOHP_eV": -4.58, "ICOBI": 0.36}}, {"atoms": "1 F, bonded to 1 Al", "height_over_those_Å": 0.76, "Bader_charge_e": -0.9, "Löwdin_charge_e": -0.54, "F–Al": {"length_Å": 1.666, "ICOHP_eV": -7.21, "ICOBI": 0.6}}], "lowest_and_highest_added_atom_over_the_starting_top_Å": [0.87, 2.94], "mean_distance_to_the_nearest_like_added_atom_Å": {"F": 2.65}, "the_surface's_atoms": [{"atoms": "3 Al, bonded to 1 F of the added atoms", "rise_Å": -0.19, "Bader_charge_e": [1.51, 1.86], "change_of_Löwdin_charge_e": 0.45, "back_bonds_an_atom": {"before": 6.0, "kept": 4.0, "broken": 2.0}, "kept_back_bonds": {"to": "Ni", "length_Å": [2.521, 2.415], "ICOHP_eV": [-1.32, -1.8], "ICOBI": [0.223, 0.3]}}, {"atoms": "1 Al, bonded to 2 F of the added atoms", "rise_Å": 0.26, "Bader_charge_e": [1.51, 2.09], "change_of_Löwdin_charge_e": 0.76, "back_bonds_an_atom": {"before": 6.0, "kept": 3.0, "broken": 3.0}, "kept_back_bonds": {"to": "Ni", "length_Å": [2.508, 2.419], "ICOHP_eV": [-1.42, -1.8], "ICOBI": [0.242, 0.297]}}, {"atoms": "2 lifted Al, bonded to 2 F of the added atoms", "rise_Å": 3.74, "Bader_charge_e": [2.0, 2.12], "change_of_Löwdin_charge_e": 0.92, "back_bonds_an_atom": {"before": 8.0, "kept": 1.0, "broken": 7.0, "new": {"Ni": 2.0}}, "kept_back_bonds": {"to": "Ni", "length_Å": [2.381, 2.323], "ICOHP_eV": [-1.42, -2.43], "ICOBI": [0.227, 0.42]}}, {"atoms": "2 lifted Al, bonded to 3 F of the added atoms", "rise_Å": 1.74, "Bader_charge_e": [1.51, 2.32], "change_of_Löwdin_charge_e": 1.14, "back_bonds_an_atom": {"before": 6.0, "kept": 2.0, "broken": 4.0}, "kept_back_bonds": {"to": "Ni", "length_Å": [2.482, 2.394], "ICOHP_eV": [-1.63, -1.92], "ICOBI": [0.281, 0.311]}}], "broken_back_bonds_in_the_cell": 33}, "levels_eV": {"work_function_before_and_after": {"r²SCAN+rVV10": [4.87, 4.66], "RPBE": [4.62, 4.49], "rev-vdW-DF2": [4.89, 4.78]}, "its_change": {"r²SCAN+rVV10": -0.21, "RPBE": -0.13, "rev-vdW-DF2": -0.11}}, "other_structures": {"others_that_r²SCAN+rVV10_relaxed_to_within_0.01_to_0.2_eV_a_cell": 2}, "structure": {"about": "Relaxed in r²SCAN+rVV10, in Cartesian Å, and without its 32 deepest atoms.", "cell": [[11.43, 0.0, 0.0], [-5.715, 8.082, 0.0], [0.0, 0.0, 26.0]], "added": ["F -1.63 2.39 11.07", "F 8.05 0.57 10.97", "F 0.29 4.06 10.90", "F 1.16 6.41 10.89", "F 4.97 7.90 10.78", "F 3.08 4.89 9.79", "F 2.48 1.77 9.11", "F 5.38 5.74 9.01"], "others": ["Al 9.63 0.86 10.02", "Al -1.14 3.54 9.80", "Al 1.33 7.81 9.76", "Al 1.28 5.00 9.72", "Al 3.69 6.10 8.40", "Ni -2.62 4.36 8.10", "Al 1.06 2.25 8.04", "Ni 5.85 0.41 7.98", "Al -1.30 6.46 7.97", "Ni -1.41 2.10 7.96", "Al 7.34 2.37 7.95", "Ni 8.52 0.18 7.95", "Al 3.89 1.52 7.90", "Al 6.82 5.49 7.90", "Ni -0.06 4.30 7.89", "Ni 1.29 6.31 7.80", "Al 10.19 0.11 6.23", "Al 1.57 4.25 6.15", "Al 4.42 4.09 6.09", "Ni 7.13 3.98 6.09", "Al 1.57 0.04 6.09", "Ni 3.10 6.17 6.08", "Ni -1.50 8.07 6.07", "Ni -2.93 6.04 6.07", "Ni 5.66 2.01 6.04", "Al -1.55 3.97 6.03", "Al 1.36 8.02 5.99", "Ni 2.80 2.17 5.97", "Ni 0.09 2.12 5.94", "Ni 8.56 1.91 5.92", "Ni 5.76 6.15 5.91", "Ni -0.12 6.01 5.88"]}, "run_times": ["r²SCAN+rVV10 relaxation of the starting surface in our DFT code, with other functionals' single points (64 atoms): 1,199 s on 16 vCPUs (AMD EPYC).", "r²SCAN+rVV10 relaxations of a gas in our DFT code, with other functionals' single points, 7 runs (1 to 4 atoms): 29 to 2,319 s each on 8 vCPUs (AMD EPYC, Intel Xeon).", "relaxations with the treatment undone, on the learned potential PET-MAD-S (1.6): 17 s on 32 vCPUs (AMD EPYC).", "r²SCAN+rVV10 relaxations of the surfaces that products leave behind, in our DFT code, with other functionals' single points, 2 runs (63 to 69 atoms): 813 to 847 s each on 32 vCPUs (AMD EPYC, Intel Xeon).", "basin hopping on the learned potentials PET-MAD-XS and PET-MAD-S (1.6), 2 runs (72 atoms): 921 to 1,064 s each on 16 vCPUs (AMD EPYC, Intel Xeon).", "random changes to structures, with no calculation: 5 s on 4 vCPUs (Intel Xeon).", "relaxations with a learned potential, and not DFT, 3 runs (72 atoms): 1 to 19 s each on one shared H100.", "r²SCAN+rVV10 relaxations of a coverage's candidates in our DFT code, with other functionals' single points, 2 runs (72 atoms): 1,204 to 2,840 s each on 32 vCPUs (AMD EPYC, Intel Xeon)."]}